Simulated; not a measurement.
{"formula": "SrCa2PN", "space_group": "P4/mmm", "property": "point defect", "of": {"defect": "N vacancy"}, "method": {"name": "r²SCAN supercell at one k-point, searched from several starting structures in PBEsol, corrected for its size, and set against HSE06's band edges", "program": "VASP 6.6.1, with our DFT code for the band edges and the permittivity, and pydefect 0.10.1 for the correction", "known_error": "Seven anion vacancies' levels were 0.6 eV from measured ones on average; formation energies were 0.5 eV off for Schottky and Frenkel pairs, nearly all in halides, and a like calculation of neutral oxygen vacancies was 0.8 eV off."}, "caution": "Some of these results are doubtful; see the notes after them.", "structure": {"cell": {"a": 4.726, "c": 5.028}, "sites": [["Sr", "1a", 0, 0, 0], ["Ca", "2e", 0, 0.5, 0.5], ["P", "1c", 0.5, 0.5, 0], ["N", "1b", 0, 0, 0.5]], "relaxed_in": "r²SCAN", "starting_structure": "a calculated one from the Alexandria database"}, "values": {"stable_charges": null, "transition_levels": null, "formation_energy_with_fermi_level_at_valence_band_top_eV": null, "formation_energy_with_fermi_level_in_mid_gap_eV": null}, "ground_state": {"method": "r²SCAN", "program": "our DFT code", "energy_above_hull_meV_per_atom": 57, "magnetic_order": "none"}, "notes_on_the_results": {"notes": ["By its imaginary polar vibration the perfect crystal would distort at 0 K, and these numbers are for the undistorted form.", "Charges from +3 to +1 were calculated, in a supercell of 50 atoms whose images lie 10.7 Å apart. There, at one mean-value k-point, away from Γ, VASP relaxed five defect structures with PBEsol, and then, with r²SCAN, the best at each charge that the defect held. A relaxation stops, often at its first step in the second functional, once it is predicted to gain under 4 meV more in the first or 8 meV in the second, and that gain is counted. One that runs out of steps may have up to 50 meV left. The size correction (after Kumagai and Oba) uses a static permittivity taken as 36 to over 200 by axis. In our DFT code's perturbation theory with r²SCAN a polar vibration is imaginary, at 61i cm⁻¹, so the crystal has no static permittivity of its own, and that vibration is taken as real and very soft.", "The band edges are HSE06's, by our DFT code, 1.2 eV apart. Aligned by the mean electrostatic potential, HSE06's valence-band top lies 0.42 eV below r²SCAN's, and its conduction-band bottom 0.05 eV above r²SCAN's, whose gap is 0.71 eV with the supercell's settings. Unless it is said below, a deep level stays put while those edges move, so its depth changes by that edge's shift.", "The defect's levels aren't settled, since at a charge of +3, +2 and +1 the whole cell rearranged. Started from the same rearrangement, the perfect supercell falls by 0.73 eV in PBEsol, so at the search's rough settings the crystal itself isn't stable.", "The study goes on without counting those runs of the defect, so none of the numbers below is settled. That leaves no calculated state at a charge of +3 and +2, though one there may be stable. It may lie far lower, so any formation energy below may be far too high, and any charge beyond those that were calculated is a guess. As the Fermi level rises through the gap, the defect's charge goes from +1 to 0. (+1/0) is shallow: no deeper state of its electron was found, and a hydrogen-like model with a calculated band mass of 0.28 free-electron masses binds it by under 0.01 eV.", "At a charge of +1, its 4 nearest Ca (at first 2.36 Å away) move about 0.1 Å outwards, and its 2 nearest Sr (at first 2.51 Å away) move about 0.05 Å outwards.", "Formation energy, not settled: 0.91 eV with the Fermi level in mid-gap (0.33 eV at the valence-band top and 1.50 eV at the conduction-band bottom), under the conditions of growth that favour the defect most, with a chemical potential, counted from the element at 0 K, of −1.98 eV for N, in equilibrium with solid Sr₃PN from our own calculations, solid Sr₂N from the Materials Project and solid Sr₅P₃ (structure by analogy). Under the conditions that favour it least, it costs 0.74 eV more. These energies put the crystal 57 meV per atom above its competing phases of other formulas, so it is taken as level with them, which narrows the chemical potentials' range or fixes them.", "At a charge of +3, +2 and +1 at least one starting structure didn't settle, or rearranged the whole cell, and is left out. No run was made at a charge of 0, so a deeper state there isn't ruled out. No run was made at a negative charge, since the search stops where PBEsol shows no level of the defect's own for more electrons, so such a state isn't ruled out.", "These further numbers aren't settled. States at a charge of +3, +2 and +1 aren't counted, since the whole cell rearranged. If they are counted, then by r²SCAN's own states, at +3, +2 and +1, (+3/+2) lies 0.09 eV above the valence-band top, and (+2/+1) lies 0.24 eV below the conduction-band bottom. A rearranged cell's energy may include the 0.73 eV that the perfect supercell gains too. The formation energy in mid-gap is then −0.51 eV, under the conditions of growth that favour the defect most.", "The remaining notes are on the crystal's structure and ground state.", "At its size, the gap in r²SCAN is typically 20 to 40% too narrow, by our tests, and can be under half the real one."]}, "run_times": {"this_property": ["Our DFT code, r²SCAN single point (5 atoms, 5×5×5 k-mesh): 5 s on 4 vCPUs (AMD EPYC).", "Our DFT code, HSE06 single point (5 atoms, 128 k-points): 17 s on 16 vCPUs (AMD EPYC).", "Our DFT code, r²SCAN single point with band energies (5 atoms, 216 k-points, bands at 4 k-points): 5 s on 4 vCPUs (AMD EPYC).", "Our DFT code, r²SCAN DFPT Γ-point phonons, permittivity and Born charges with their ground state (5 atoms, 320 k-points, further k-points of its own for the field's response): 25 s on 16 vCPUs (AMD EPYC).", "pydefect, finite-size charge corrections, 9 runs: 3 s each on 4 vCPUs (AMD EPYC), summing to 27 s.", "Its runs, timed or not, include those on the perfect crystal, and any on an element, but not those behind its hull of competing phases."]}}